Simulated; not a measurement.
{"series": "surface segregation, as the crystal changes (dopant: P; its sublattice: anion sites; face: (111)B-2×2; cover: none)", "what_changes": "the crystal", "about": "These values are gathered from the members' own records, and the series may have further members that aren't given here. A pair of members is compared in the methods that have both. The methods disagree on it if two put it in opposite orders, each by more than any stated margin, and it's otherwise too close to tell if one is within that margin. Signs are counted likewise. A percentage is null where the mean size is within the margin. Agreement between methods doesn't show that they're right.", "quantities": [{"quantity": "the segregation energy from a deep layer to the lowest site in the outermost layer of the atoms that it replaces, with any cover left in place, in eV", "methods_and_checks": ["Plane-wave PAW DFT on slabs in the DFT code, with no zero-point terms. The structures were relaxed with r²SCAN+rVV10, and any other method is a single point on those. This sort of step missed our check against measurements. Against 6 measured segregation enthalpies on Si(001) and Ge(001), r²SCAN+rVV10 was off by 0.29 eV on average (53% of their mean size), and too low in 4. On the same structures the error was 0.30 eV (53%) in HSE06-D3(BJ), 0.26 eV (47%) in rev-vdW-DF2, 0.28 eV (51%) in RPBE. Of 9 differences over 0.3 eV between those cases, r²SCAN+rVV10 had the right sign in 8, and was off by 0.39 eV (72%) on average. The references are all one laboratory's, from growth that may not have reached equilibrium, and no compound was checked. RPBE has no dispersion term, so can put a state that dispersion binds, as it does a large adsorbed molecule, far too high. The methods' agreement is therefore also counted without it. "], "members": [{"member": "GaAs", "r²SCAN+rVV10": 0.28, "HSE06-D3(BJ)": 0.25, "rev-vdW-DF2": 0.33, "RPBE": 0.35, "ωB97M-V": 0.24}, {"member": "InAs", "r²SCAN+rVV10": 0.14, "HSE06-D3(BJ)": 0.11, "rev-vdW-DF2": 0.17, "RPBE": 0.2, "ωB97M-V": 0.12}], "agreement": {"margin": 0.03, "all methods but RPBE": {"on_each_member's_sign": {"agree": 2, "disagree": 0}, "on_each_pair's_order": {"agree": 1, "disagree": 0}}, "all methods": {"on_each_member's_sign": {"agree": 2, "disagree": 0}, "on_each_pair's_order": {"agree": 1, "disagree": 0}}, "HSE06-D3(BJ) against r²SCAN+rVV10": {"on_each_member's_sign": {"agree": 2, "disagree": 0}, "on_each_pair's_order": {"agree": 1, "disagree": 0}, "mean_difference": -0.03, "mean_absolute_difference_as_percent_of_the_mean_size": 14.3, "mean_absolute_difference_in_changes_between_members_as_percent_of_their_mean_size": 0.0}, "rev-vdW-DF2 against r²SCAN+rVV10": {"on_each_member's_sign": {"agree": 2, "disagree": 0}, "on_each_pair's_order": {"agree": 1, "disagree": 0}, "mean_difference": 0.04, "mean_absolute_difference_as_percent_of_the_mean_size": 19.0, "mean_absolute_difference_in_changes_between_members_as_percent_of_their_mean_size": 14.3}, "ωB97M-V against r²SCAN+rVV10": {"on_each_member's_sign": {"agree": 2, "disagree": 0}, "on_each_pair's_order": {"agree": 1, "disagree": 0}, "mean_difference": -0.03, "mean_absolute_difference_as_percent_of_the_mean_size": 14.3, "mean_absolute_difference_in_changes_between_members_as_percent_of_their_mean_size": 14.3}, "RPBE against r²SCAN+rVV10": {"on_each_member's_sign": {"agree": 2, "disagree": 0}, "on_each_pair's_order": {"agree": 1, "disagree": 0}, "mean_difference": 0.065, "mean_absolute_difference_as_percent_of_the_mean_size": 31.0, "mean_absolute_difference_in_changes_between_members_as_percent_of_their_mean_size": 7.1}}}, {"quantity": "the segregation energy from a deep layer to the lowest site in the second outermost layer of the atoms that it replaces, with any cover left in place, in eV", "methods_and_checks": ["Plane-wave PAW DFT on slabs in the DFT code, with no zero-point terms. The structures were relaxed with r²SCAN+rVV10, and any other method is a single point on those. This sort of step missed our check against measurements. Against 6 measured segregation enthalpies on Si(001) and Ge(001), r²SCAN+rVV10 was off by 0.29 eV on average (53% of their mean size), and too low in 4. On the same structures the error was 0.30 eV (53%) in HSE06-D3(BJ), 0.26 eV (47%) in rev-vdW-DF2, 0.28 eV (51%) in RPBE. Of 9 differences over 0.3 eV between those cases, r²SCAN+rVV10 had the right sign in 8, and was off by 0.39 eV (72%) on average. The references are all one laboratory's, from growth that may not have reached equilibrium, and no compound was checked. RPBE has no dispersion term, so can put a state that dispersion binds, as it does a large adsorbed molecule, far too high. The methods' agreement is therefore also counted without it. "], "members": [{"member": "GaAs", "r²SCAN+rVV10": 0.05, "HSE06-D3(BJ)": 0.04, "rev-vdW-DF2": 0.05, "RPBE": 0.05, "ωB97M-V": 0.05}, {"member": "InAs", "r²SCAN+rVV10": 0.02, "HSE06-D3(BJ)": 0.01, "rev-vdW-DF2": 0.02, "RPBE": 0.01, "ωB97M-V": 0.03}], "agreement": {"margin": 0.03, "all methods but RPBE": {"on_each_member's_sign": {"agree": 1, "disagree": 0, "too_close_to_tell": 1}, "on_each_pair's_order": {"agree": 0, "disagree": 0, "too_close_to_tell": 1}}, "all methods": {"on_each_member's_sign": {"agree": 1, "disagree": 0, "too_close_to_tell": 1}, "on_each_pair's_order": {"agree": 0, "disagree": 0, "too_close_to_tell": 1}}, "HSE06-D3(BJ) against r²SCAN+rVV10": {"on_each_member's_sign": {"agree": 1, "disagree": 0, "too_close_to_tell": 1}, "on_each_pair's_order": {"agree": 0, "disagree": 0, "too_close_to_tell": 1}, "mean_difference": -0.01, "mean_absolute_difference_as_percent_of_the_mean_size": 28.6, "mean_absolute_difference_in_changes_between_members_as_percent_of_their_mean_size": 0.0}, "rev-vdW-DF2 against r²SCAN+rVV10": {"on_each_member's_sign": {"agree": 1, "disagree": 0, "too_close_to_tell": 1}, "on_each_pair's_order": {"agree": 0, "disagree": 0, "too_close_to_tell": 1}, "mean_difference": 0.0, "mean_absolute_difference_as_percent_of_the_mean_size": 0.0, "mean_absolute_difference_in_changes_between_members_as_percent_of_their_mean_size": 0.0}, "ωB97M-V against r²SCAN+rVV10": {"on_each_member's_sign": {"agree": 1, "disagree": 0, "too_close_to_tell": 1}, "on_each_pair's_order": {"agree": 0, "disagree": 0, "too_close_to_tell": 1}, "mean_difference": 0.005, "mean_absolute_difference_as_percent_of_the_mean_size": 14.3, "mean_absolute_difference_in_changes_between_members_as_percent_of_their_mean_size": 33.3}, "RPBE against r²SCAN+rVV10": {"on_each_member's_sign": {"agree": 1, "disagree": 0, "too_close_to_tell": 1}, "on_each_pair's_order": {"agree": 0, "disagree": 0, "too_close_to_tell": 1}, "mean_difference": -0.005, "mean_absolute_difference_as_percent_of_the_mean_size": 14.3, "mean_absolute_difference_in_changes_between_members_as_percent_of_their_mean_size": 33.3}}}]}